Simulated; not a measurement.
{"formula": "Sr2HfSnO6", "space_group": "P2_1/c", "property": "infrared spectrum", "method": {"name": "r²SCAN, from the harmonic vibrations at Γ and the Born charges", "program": "dft", "known_error": "In our tests of r²SCAN on 200 measured infrared and Raman lines of 41 crystals, half of the frequencies were within 1.6% and nine in ten within 7%, soft ones worst, but no intensity was compared with a measurement."}, "notes": ["By symmetry, the optical modes are 12Ag + 12Bg, seen in Raman spectra alone; and 17Au + 16Bu, seen in infrared spectra alone.", "Only a few kinds of bond are examined in naming a mode's motion, so it may also stretch others.", "The lines are at their harmonic, transverse frequencies. Stability away from Γ wasn't calculated. Intensities are areas, averaged over directions and for a mole of the formula as it's written. A relative one has the largest as 100, and is null where symmetry forbids the line. Brackets give the direction of the field that is absorbed. Only the main shares of the kinetic energy are given.", "The values leave out spin–orbit coupling.", "The remaining notes are on the crystal's structure and ground state.", "The gap in r²SCAN is typically 20 to 30% too narrow, by our tests."], "caution": "Some of these results are doubtful; see the notes after them.", "structure": {"cell": {"a": 5.745, "b": 5.762, "c": 9.949, "beta": 125.24}, "sites": [["Sr", "4e", 0.2556, 0.0246, 0.7504], ["Hf", "2a", 0, 0, 0], ["Sn", "2d", 0.5, 0, 0.5], ["O", "4e", 0.1854, 0.0128, 0.2508], ["O", "4e", 0.2549, 0.7189, 0.0346], ["O", "4e", 0.3156, 0.2202, 0.0341]], "relaxed_in": "r²SCAN", "starting_structure": "a calculated one from the Alexandria database"}, "values": {"infrared_active_lines": 33, "strongest_line_cm-1": 592, "its_intensity_km_per_mol": 1073, "total_intensity_km_per_mol": 8930, "highest_polar_longitudinal_frequency_cm-1": 727, "lines": [{"frequency_cm-1": 90, "symmetry": "Ag", "relative_intensity": null, "raman_active": true, "kinetic_energy": "Sr 68%, O 32%"}, {"frequency_cm-1": 92, "symmetry": "Au (∥ b)", "relative_intensity": 0, "raman_active": false, "kinetic_energy": "Sr 47%, Hf 34%"}, {"frequency_cm-1": 94, "symmetry": "Bu (⊥ b)", "relative_intensity": 1, "raman_active": false, "kinetic_energy": "Sr 60%, Hf 36%"}, {"frequency_cm-1": 105, "symmetry": "Au (∥ b)", "relative_intensity": 4, "raman_active": false, "kinetic_energy": "Sr 77%, Hf 16%"}, {"frequency_cm-1": 111, "symmetry": "Ag", "relative_intensity": null, "raman_active": true, "kinetic_energy": "Sr 57%, O 43%"}, {"frequency_cm-1": 114, "symmetry": "Bu (⊥ b)", "relative_intensity": 5, "raman_active": false, "kinetic_energy": "Sn 36%, Sr 23%, Hf 23%"}, {"frequency_cm-1": 116, "symmetry": "Bg", "relative_intensity": null, "raman_active": true, "kinetic_energy": "Sr 88%"}, {"frequency_cm-1": 119, "symmetry": "Bg", "relative_intensity": null, "raman_active": true, "kinetic_energy": "O 67%, Sr 33%"}, {"frequency_cm-1": 123, "symmetry": "Au (∥ b)", "relative_intensity": 6, "raman_active": false, "kinetic_energy": "Sr 47%, Sn 24%, Hf 19%"}, {"frequency_cm-1": 128, "symmetry": "Bg", "relative_intensity": null, "raman_active": true, "kinetic_energy": "O 91%"}, {"frequency_cm-1": 133, "symmetry": "Au (∥ b)", "relative_intensity": 1, "raman_active": false, "kinetic_energy": "Hf 71%, Sn 22%"}, {"frequency_cm-1": 134, "symmetry": "Ag", "relative_intensity": null, "raman_active": true, "kinetic_energy": "Sr 98%"}, {"frequency_cm-1": 135, "symmetry": "Bu (⊥ b)", "relative_intensity": 22, "raman_active": false, "kinetic_energy": "Sr 63%, Hf 16%"}, {"frequency_cm-1": 137, "symmetry": "Au (∥ b)", "relative_intensity": 17, "raman_active": false, "kinetic_energy": "Sr 64%, Sn 15%"}, {"frequency_cm-1": 144, "symmetry": "Bg", "relative_intensity": null, "raman_active": true, "kinetic_energy": "Sr 77%, O 23%"}, {"frequency_cm-1": 149, "symmetry": "Bu (⊥ b)", "relative_intensity": 14, "raman_active": false, "kinetic_energy": "Sr 64%, Hf 16%"}, {"frequency_cm-1": 165, "symmetry": "Bg", "relative_intensity": null, "raman_active": true, "kinetic_energy": "Sr 85%"}, {"frequency_cm-1": 167, "symmetry": "Ag", "relative_intensity": null, "raman_active": true, "kinetic_energy": "Sr 70%, O 30%"}, {"frequency_cm-1": 196, "symmetry": "Au (∥ b)", "relative_intensity": 6, "raman_active": false, "kinetic_energy": "Sn 53%, O 28%, Hf 17%"}, {"frequency_cm-1": 204, "symmetry": "Bu (⊥ b)", "relative_intensity": 4, "raman_active": false, "kinetic_energy": "O 44%, Sn 25%, Hf 20%"}, {"frequency_cm-1": 220, "symmetry": "Bu (⊥ b)", "relative_intensity": 63, "raman_active": false, "kinetic_energy": "Hf 48%, O 39%"}, {"frequency_cm-1": 222, "symmetry": "Au (∥ b)", "relative_intensity": 52, "raman_active": false, "kinetic_energy": "O 49%, Hf 42%"}, {"frequency_cm-1": 223, "symmetry": "Bu (⊥ b)", "relative_intensity": 66, "raman_active": false, "kinetic_energy": "Hf 44%, O 36%, Sn 19%"}, {"frequency_cm-1": 228, "symmetry": "Au (∥ b)", "relative_intensity": 2, "raman_active": false, "kinetic_energy": "O 78%"}, {"frequency_cm-1": 234, "symmetry": "Ag", "relative_intensity": null, "raman_active": true, "kinetic_energy": "O 95%"}, {"frequency_cm-1": 242, "symmetry": "Au (∥ b)", "relative_intensity": 0, "raman_active": false, "kinetic_energy": "O 68%, Sn 20%"}, {"frequency_cm-1": 246, "symmetry": "Au (∥ b)", "relative_intensity": 3, "raman_active": false, "kinetic_energy": "O 39%, Sn 30%, Sr 18%"}, {"frequency_cm-1": 253, "symmetry": "Bu (⊥ b)", "relative_intensity": 13, "raman_active": false, "kinetic_energy": "O 62%, Sn 31%"}, {"frequency_cm-1": 260, "symmetry": "Bu (⊥ b)", "relative_intensity": 14, "raman_active": false, "kinetic_energy": "O 63%, Sn 30%"}, {"frequency_cm-1": 274, "symmetry": "Au (∥ b)", "relative_intensity": 72, "raman_active": false, "kinetic_energy": "O 59%, Sn 38%"}, {"frequency_cm-1": 274, "symmetry": "Ag", "relative_intensity": null, "raman_active": true, "kinetic_energy": "O 100%"}, {"frequency_cm-1": 294, "symmetry": "Ag", "relative_intensity": null, "raman_active": true, "kinetic_energy": "O 98%"}, {"frequency_cm-1": 303, "symmetry": "Au (∥ b)", "relative_intensity": 7, "raman_active": false, "kinetic_energy": "O 72%, Sn 22%"}, {"frequency_cm-1": 305, "symmetry": "Bu (⊥ b)", "relative_intensity": 69, "raman_active": false, "kinetic_energy": "O 65%, Sn 28%"}, {"frequency_cm-1": 310, "symmetry": "Bu (⊥ b)", "relative_intensity": 70, "raman_active": false, "kinetic_energy": "O 70%, Sn 25%"}, {"frequency_cm-1": 311, "symmetry": "Bg", "relative_intensity": null, "raman_active": true, "kinetic_energy": "O 95%"}, {"frequency_cm-1": 321, "symmetry": "Bu (⊥ b)", "relative_intensity": 26, "raman_active": false, "kinetic_energy": "O 79%, Sn 17%"}, {"frequency_cm-1": 324, "symmetry": "Bg", "relative_intensity": null, "raman_active": true, "kinetic_energy": "O 99%"}, {"frequency_cm-1": 350, "symmetry": "Bu (⊥ b)", "relative_intensity": 0, "raman_active": false, "kinetic_energy": "O 74%"}, {"frequency_cm-1": 372, "symmetry": "Au (∥ b)", "relative_intensity": 0, "raman_active": false, "kinetic_energy": "O 77%"}, {"frequency_cm-1": 390, "symmetry": "Bg", "relative_intensity": null, "raman_active": true, "kinetic_energy": "O 99%"}, {"frequency_cm-1": 403, "symmetry": "Ag", "relative_intensity": null, "raman_active": true, "kinetic_energy": "O 100%"}, {"frequency_cm-1": 411, "symmetry": "Ag", "relative_intensity": null, "raman_active": true, "kinetic_energy": "O 100%"}, {"frequency_cm-1": 438, "symmetry": "Bg", "relative_intensity": null, "raman_active": true, "kinetic_energy": "O 100%"}, {"frequency_cm-1": 446, "symmetry": "Au (∥ b)", "relative_intensity": 2, "raman_active": false, "kinetic_energy": "O 81%"}, {"frequency_cm-1": 565, "symmetry": "Bg", "relative_intensity": null, "raman_active": true, "kinetic_energy": "O 100%", "motion": "stretches Hf–O and Sn–O"}, {"frequency_cm-1": 566, "symmetry": "Ag", "relative_intensity": null, "raman_active": true, "kinetic_energy": "O 100%", "motion": "stretches Hf–O and Sn–O"}, {"frequency_cm-1": 569, "symmetry": "Ag", "relative_intensity": null, "raman_active": true, "kinetic_energy": "O 100%", "motion": "stretches Hf–O and Sn–O"}, {"frequency_cm-1": 583, "symmetry": "Au (∥ b)", "relative_intensity": 1, "raman_active": false, "kinetic_energy": "O 96%", "motion": "stretches Sn–O and Hf–O"}, {"frequency_cm-1": 585, "symmetry": "Bu (⊥ b)", "relative_intensity": 0, "raman_active": false, "kinetic_energy": "O 97%", "motion": "stretches Sn–O and Hf–O"}, {"frequency_cm-1": 592, "symmetry": "Au (∥ b)", "relative_intensity": 100, "raman_active": false, "kinetic_energy": "O 97%", "motion": "stretches Sn–O and Hf–O"}, {"frequency_cm-1": 597, "symmetry": "Au (∥ b)", "relative_intensity": 1, "raman_active": false, "kinetic_energy": "O 97%", "motion": "stretches Sn–O and Hf–O"}, {"frequency_cm-1": 598, "symmetry": "Bu (⊥ b)", "relative_intensity": 98, "raman_active": false, "kinetic_energy": "O 97%", "motion": "stretches Sn–O and Hf–O"}, {"frequency_cm-1": 606, "symmetry": "Bu (⊥ b)", "relative_intensity": 91, "raman_active": false, "kinetic_energy": "O 97%", "motion": "stretches Sn–O and Hf–O"}, {"frequency_cm-1": 727, "symmetry": "Bg", "relative_intensity": null, "raman_active": true, "kinetic_energy": "O 99%", "motion": "stretches Hf–O and Sn–O"}, {"frequency_cm-1": 769, "symmetry": "Bg", "relative_intensity": null, "raman_active": true, "kinetic_energy": "O 100%", "motion": "stretches Hf–O and Sn–O"}, {"frequency_cm-1": 790, "symmetry": "Ag", "relative_intensity": null, "raman_active": true, "kinetic_energy": "O 100%", "motion": "stretches Hf–O and Sn–O"}]}, "ground_state": {"method": "r²SCAN", "program": "dft", "energy_above_hull_meV_per_atom": 0, "magnetic_order": "none"}, "notes_on_the_results": {"notes": ["The second strongest line, at 598 cm⁻¹, is 98% as strong as the strongest, so a small error could make them change places.", "The Born charges, as means over directions and each element's atoms, are 2.50 for Sr, 5.33 for Hf, 4.53 for Sn and −2.48 for O. A line's dipole needn't follow from the mean Born charges, since their principal values run from −3.70 to −1.79 for O.", "The remaining notes are on the crystal's structure and ground state.", "Learned potentials relaxed some other structures of this formula and put them higher, and DFT didn't calculate them, so one may still be lower."]}, "run_times": {"this_property": ["r²SCAN DFPT Γ-point phonons, permittivity and Born charges with their ground state (20 atoms, 36 k-points, further k-points of its own for the field's response): 2.3 min on 16 vCPUs (Intel Xeon)."]}}